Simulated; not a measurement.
{"formula": "In2GeSe4", "space_group": "C2/m", "property": "relaxed structure and formation energy", "method": {"name": "r²SCAN+rVV10", "program": "dft", "known_error": "On compounds with a large volume per atom in our tests, it missed measured formation enthalpies by 0.06 eV per atom and volumes by 1.7% on average. Its competing phases and elements may have used any of our builds. Put on one zero, their energies agreed within 0.13 meV per atom in nine of ten, but about one magnetic run in fifty ended in another state."}, "notes": ["A learned potential took the relaxation's first steps, and DFT finished it. No distortion of lower symmetry was looked for, except any that an order of spins or orbitals brings, so the crystal may be unstable against one.", "The hull is built from a list of measured and predicted phases of these elements, in the same method. Most of those were relaxed by a learned potential and then loosely by DFT, which in a few left the potential's cell as it was.", "A label such as Se1 counts that element's sites, in the structure's order.", "The formation energy is relative to fcc In, diamond Ge and trigonal Se.", "Our list of phases has no other structure of this formula, so none was compared."], "caution": "Some of these results are doubtful; see the notes after them.", "structure": {"cell": {"a": 14.169, "b": 3.993, "c": 6.787, "beta": 114.85}, "sites": [["In", "4i", 0.27, 0, 0.2872], ["Ge", "2a", 0, 0, 0], ["Se", "4i", 0.1206, 0, 0.4467], ["Se", "4i", 0.3637, 0, 0.0131]], "relaxed_in": "r²SCAN+rVV10", "before_relaxation": {"source": "a calculated one from the Alexandria database", "space_group": "C2/m", "cell": {"a": 14.292, "b": 4.072, "c": 6.875, "beta": 114.3}, "sites": [["In", "4i", 0.2718, 0, 0.2888], ["Ge", "2a", 0, 0, 0], ["Se", "4i", 0.1215, 0, 0.4448], ["Se", "4i", 0.363, 0, 0.0101]]}}, "values": {"formation_energy_eV_per_atom": -0.503, "energy_above_hull_meV_per_atom": 64, "cohesive_energy_eV_per_atom": 3.38, "band_gap_eV": 0.27, "gap_is_direct": false, "least_direct_gap_eV": 0.64, "density_g_per_cm3": 5.89, "volume_Å3_per_atom": 24.89, "magnetic_order": "none", "dimensions_of_bonding": 3, "is_polar": false, "nearest_neighbours_Å": {"In–Se": 2.7, "Ge–Se": 2.79}, "neighbours": {"In": "6 Se (3 at 2.70, 1 at 2.75 and 2 at 2.91 Å) [InSe₆ octahedron, angles 83 to 99°]", "Ge": "6 Se (2 at 2.79 and 4 at 2.81 Å) [GeSe₆ octahedron, angles 85 to 95°]", "Se1": "3 In (2 at 2.70 and 1 at 2.75 Å) and 1 Ge at 2.79 Å", "Se2": "3 In (1 at 2.70 and 2 at 2.91 Å) and 2 Ge at 2.81 Å"}, "shortest_distances_of_other_pairs_Å": {"In–Ge": 3.49, "In–In": 3.75, "Ge–Ge": 3.99}, "lowest_mixture_of_other_formulas": [{"formula": "InGeSe3", "space_group": "P-31m", "share_of_atoms": 0.476, "formation_energy_eV_per_atom": -0.517, "structure_is_from": "OQMD"}, {"formula": "In2Se3", "space_group": "I4_1/amd", "share_of_atoms": 0.476, "formation_energy_eV_per_atom": -0.674, "structure_is_by_analogy": true}, {"formula": "Ge", "share_of_atoms": 0.048}], "energy_above_that_mixture_meV_per_atom": 64}, "notes_on_the_results": {"notes": ["With a gap as narrow as this crystal's, r²SCAN+rVV10 can put the wrong valley lowest, as it does in Ge.", "Through its 6 Se, In shares a face with 1 Ge, edges with 6 In, and corners with 6 Ge. Through its 6 Se, Ge shares faces with 2 In, edges with 2 Ge, and corners with 12 In.", "No moments survive from a start with parallel spins.", "The band gap is indirect, from a point near k = (0.02, 0.23, −0.45) to the zone-boundary point k = (0.5, 0.5, −0.5). The least direct gap lies at the zone-boundary point k = (1, 0, −0.5). Here k is in the reciprocal axes of the conventional cell.", "In r²SCAN+rVV10, a gap as narrow as this crystal's is often half the real one, or less."]}, "run_times": {"relaxation_and_ground_state": ["The learned potential PET-MAD, first guess at the structure, which DFT may not use (7 atoms): 16 s on 4 vCPUs (AMD EPYC).", "r²SCAN+rVV10 single point, 2 runs (7 atoms): 9 s (60 k-points, spin-polarised) and 13 s (240 k-points) on 4 vCPUs (Intel Xeon 6975P-C).", "r²SCAN+rVV10 relaxation (7 atoms, 120 k-points, 7 steps): 21 s on 4 vCPUs (Intel Xeon 6975P-C).", "r²SCAN+rVV10 single point with band energies, 4 runs (7 atoms, 135 k-points): from 9 s (bands at 15 k-points) to 39 s (bands at 204 k-points) on 4 vCPUs, summing to 87 s.", "Together these used 9.7 vCPU-minutes."]}}